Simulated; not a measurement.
{"fragment": "Al(Me-amd)I", "formula": "AlC4H9N2I", "abbreviations": {"Me-amd": "N,N'-dimethylacetamidinate, C4H9N2"}, "face": "θ-CuAl₂(101)", "about": "Part of a network of reactions for the thermal atomic layer deposition of CuAl2 on itself. The slab was cut from the crystal at rev-vdW-DF2's lattice (a = 6.044, c = 4.870 Å), and is 6.3 Å thick, with its lowest 42% of atoms held and Al and Cu outermost. In rev-vdW-DF2 its surface energy is 20% above that of the lowest face that was tried, (001), at chemical potentials midway between those of the film's equilibria with its two neighbouring solids. In rev-vdW-DF2's tests of this slab with Cl, CO and an adatom, a finer k-mesh than the energies' moved an energy of adsorption by up to 0.03 eV (2.5%), a wider cell (where the site was the same) by 0.01 eV (1.1%), and more held layers by 0.11 eV (10.4%), where the percentages are of those energies' mean size. By rev-vdW-DF2's static energies this ending would take up more Al even at the film's Al-poor limit, so a lone fragment here binds to a face that would probably be partly covered. The film is taken to be this form of the crystal, though it may grow in another, or be amorphous.", "method": "Plane-wave PAW DFT. rev-vdW-DF2 made the structures and vibrations, from starts that learned potentials proposed, and r²SCAN+rVV10, optB88-vdW and RPBE are single points on those structures. optB88-vdW is close kin to rev-vdW-DF2, so their agreement shows little, and RPBE has no dispersion, so it binds large fragments too weakly. A star marks what is adsorbed. Each fragment is alone in its cell on a clean face, where a film that grows is crowded and rough. Energies are electronic, with no zero-point energy unless they say so. The slab is Al48Cu24, with its lowest 30 atoms held, in a cell of 1.41 nm² by 25 Å, with a dipole correction. Its k-mesh is 2×2 shifted for structures and 3×3 shifted for energies, which are extrapolated from a Gaussian smearing of 0.2 eV. Each energy had a search for lower electronic states. rev-vdW-DF2's also tested for a magnet, and the other methods have spin only where it found one. Free molecules and solids were relaxed in rev-vdW-DF2 too, in cells and meshes of their own, and each method has one cutoff for them and the slab. Atoms count as bonded within 1.22 times the sum of their covalent radii plus 0.1 Å, and hollows of different stacking aren't told apart. Wavenumbers are with the slab held still, so by the reduced mass the stretch of a bond to one of its atoms is too low, by up to about half where that atom is much the lighter.", "search": "The learned potential PET-MAD relaxed 112 starts, which were made by docking it at random sites. It then tried 96 changes to the lowest. Another learned potential relaxed 144 more starts. DFT relaxed 5 of the proposed structures.", "known_errors": ["Against 9 binding energies of H, O and small molecules on Ru, Rh and Ir, derived from measurements, the mean absolute error was 0.33 eV (29% of the mean size) in rev-vdW-DF2, 0.49 (43%) in r²SCAN+rVV10, 0.33 (29%) in optB88-vdW and 0.29 (25%) in RPBE. In rev-vdW-DF2, all of them were too strong. RPBE's error is mostly that of NH₃ and two alkanes, which it binds too weakly or not at all. In rev-vdW-DF2, 7 differences between them of over 0.2 eV (0.61 on average) were 25% off, and 100% had the right sign. So rev-vdW-DF2 missed our pass mark (0.2 eV and 25%, with differences under 50% off and 85% right in sign). Trends between faces are barely tested. No measured case had a halogen, a precursor or a large ligand, or was on Mo or a compound.", "In all 26 whole reactions that were checked against tabulated enthalpies (of metal halides, carbonyls and RuO₄), all four methods put the way from the gaseous precursor to the film too far uphill, by a mean 1.6 to 1.9 eV a molecule (47% to 57% of the mean size). Their spread doesn't show this error, and how it's shared among the steps is unknown.", "A random 75 early fragments were searched again, about three times as hard and from another seed. In rev-vdW-DF2 that found a state over 0.1 eV lower (3% of a mean formation energy) in 6 of them, by at most 0.8 eV. The larger ones among them had had about 50 to 65 starts on PET-MAD, where later ones have 112."], "first_starts_that_became_something_else_on_PET-MAD": {"Al(Me-amd)* + I*": 8}, "formation_energy_eV": {"reaction": "Al(solid) + 4 CH4(g) + 2 NH3(g) + HI(g) → Al(Me-amd)I* + 7 H2(g)", "rev-vdW-DF2": 1.06, "r²SCAN+rVV10": 1.3, "optB88-vdW": 0.74, "RPBE": 3.23, "range": "2.49 eV, 157% of their mean size (0.56 eV without RPBE)", "signs": "agree"}, "in_rev-vdW-DF2": {"bonded": "Al to 1 Al and 1 Cu; N to 1 Al", "bonds_to_the_slab_Å": {"Al1–Cu(s)": [2.33], "Al1–Al(s)": [2.9], "N12–Al(s)": [2.08]}, "own_bonds_Å": {"Al1–N6": 1.96, "C2–N6": 1.45, "Al1–C7": 2.45, "N6–C7": 1.31, "C7–C8": 1.49, "Al1–N12": 2.06, "C7–N12": 1.4, "N12–C13": 1.48, "Al1–I17": 2.53}, "bader_charge_e": 0.3, "bader_charges_e": {"Al1": 1.99, "C2": 0.33, "N6": -1.35, "C7": 0.94, "C8": 0.0, "N12": -1.47, "C13": 0.3, "I17": -0.74}, "work_function_eV": {"clean": 4.6, "with_it": 3.87}, "d_band_centre_of_the_bonded_atoms_when_clean_eV": -3.3, "largest_move_of_a_slab_atom_Å": 0.1, "wavenumbers_cm-1": "17 24 47 51 69 84 95 103 112 127 177 208 232 238 268 291 343 388 428 540 557 613 786 922 1000 1028 1087 1103 1122 1142 1164 1286 1352 1390 1403 1409 1411 1437 1440 1442 1446 1572 2916 2920 2926 2976 2989 2990 2997 3030 3047", "poses_and_their_eV_above_it_on_the_structures_mesh": [["Al to 1 Al and 1 Cu; N to 1 Al", 0.0], ["Al to 1 Al and 1 Cu; N to 1 Al", 0.04], ["Al to 2 Al and 1 Cu; N to 1 Al (×2); C to 1 Al and 1 Cu", 0.15], ["Al to 3 Al and 1 Cu; N to 1 Al", 0.23], ["Al to 2 Al and 1 Cu; N to 1 Al (×2); C to 1 Al and 1 Cu", 0.31]], "structure_Å": "Al1 0.00 0.00 1.87; C2 -2.16 -1.92 3.27; H3 -2.54 -2.80 2.71; H4 -2.86 -1.10 3.12; H5 -2.12 -2.16 4.34; N6 -0.85 -1.51 2.78; C7 0.19 -2.30 2.68; C8 0.30 -3.71 3.14; H9 0.97 -3.77 4.01; H10 0.76 -4.33 2.34; H11 -0.67 -4.14 3.41; N12 1.22 -1.65 1.99; C13 2.59 -1.80 2.52; H14 2.62 -1.45 3.57; H15 3.27 -1.17 1.93; H16 2.94 -2.84 2.46; I17 0.76 1.71 3.57; Cu(s) -0.56 -0.02 -0.39; Al(s) 1.06 -1.88 -0.07"}, "run_times": ["a search for a fragment's poses with the learned potential PET-MAD (89 atoms): 619 s on 16 vCPUs (AMD EPYC).", "relaxations with a learned potential, and not DFT (89 atoms): 28 s on one shared H100.", "rev-vdW-DF2 relaxation of a slab, 6 runs (72 to 89 atoms): 53 to 420 s each on 16 vCPUs (AMD EPYC, Intel Xeon).", "rev-vdW-DF2 single point on a slab, with a search for lower electronic states, 3 runs (72 to 89 atoms): 18 to 295 s each on 16 vCPUs (AMD EPYC, Intel Xeon).", "r²SCAN+rVV10 single point on a slab, with a search for lower electronic states, 2 runs (72 to 89 atoms): 158 to 322 s each on 16 vCPUs (AMD EPYC, Intel Xeon).", "optB88-vdW single point on a slab, with a search for lower electronic states, 2 runs (72 to 89 atoms): 32 to 51 s each on 16 vCPUs (AMD EPYC, Intel Xeon).", "RPBE single point on a slab, with a search for lower electronic states, 2 runs (72 to 89 atoms): 27 to 42 s each on 16 vCPUs (AMD EPYC).", "rev-vdW-DF2 force constants of an adsorbate by finite differences in the DFT code, 3 runs (89 atoms): 690 to 1,570 s each on 16 vCPUs (Intel Xeon)."]}